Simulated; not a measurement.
{"formula": "C4H3Br3N2", "space_group": "P-1", "property": "band gap", "method": {"name": "HSE06, without phonons or spin–orbit coupling, but for the values that name the coupling", "program": "dft", "known_error": "In our tests on crystals of molecules or rare-gas atoms, HSE06's gap was 2 to 4.6 eV narrower than our G₀W₀'s and 3.8 narrower than one measured band gap, though 0.3 above one edge of absorption."}, "notes": ["Coordinates of k are in the reciprocal axes of the conventional cell."], "values": {"band_gap_eV": 4.42, "gap_type": "direct", "valence_top_at": "zone-boundary point k = (0, 0.5, 0.5)", "conduction_bottom_at": "zone-boundary point k = (0, 0.5, 0.5)", "least_direct_gap_eV": 4.42, "band_gap_with_spin_orbit_eV": 4.41}, "structure": {"cell": {"a": 6.775, "b": 6.987, "c": 15.949, "alpha": 78.2, "beta": 83.35, "gamma": 89.29}, "sites": [["C", "2i", 0.0223, 0.2005, 0.1035], ["C", "2i", 0.0468, 0.2659, 0.9675], ["C", "2i", 0.1683, 0.7878, 0.9175], ["C", "2i", 0.1953, 0.685, 0.6139], ["C", "2i", 0.2379, 0.4098, 0.5326], ["C", "2i", 0.2711, 0.7049, 0.4537], ["C", "2i", 0.2955, 0.5667, 0.4036], ["C", "2i", 0.3124, 0.7181, 0.0608], ["H", "2i", 0.0924, 0.8055, 0.6012], ["H", "2i", 0.1282, 0.5732, 0.6669], ["H", "2i", 0.2994, 0.825, 0.1023], ["H", "2i", 0.3339, 0.7381, 0.6302], ["H", "2i", 0.4536, 0.74, 0.0198], ["H", "2i", 0.305, 0.5698, 0.0996], ["N", "2i", 0.1517, 0.7451, 0.0066], ["N", "2i", 0.1566, 0.234, 0.0316], ["N", "2i", 0.2326, 0.6012, 0.5377], ["N", "2i", 0.2749, 0.383, 0.4531], ["Br", "2i", 0.096, 0.1423, 0.2151], ["Br", "2i", 0.148, 0.3179, 0.8514], ["Br", "2i", 0.1955, 0.2108, 0.6304], ["Br", "2i", 0.2823, 0.9759, 0.4296], ["Br", "2i", 0.3472, 0.6084, 0.284], ["Br", "2i", 0.4094, 0.8205, 0.8485]], "relaxed_in": "r²SCAN+rVV10", "starting_structure": "a measured one from the Crystallography Open Database"}, "ground_state": {"method": "r²SCAN+rVV10", "program": "dft", "energy_above_hull_meV_per_atom": 306, "band_gap_eV": 3.51, "magnetic_order": "none"}, "notes_on_the_results": {"notes": ["The valence bands are as high at the zone-boundary point k = (0, 0.5, 0), to within 0.01 eV.", "The conduction bands are as low at Γ, to within 0.01 eV.", "The gap with spin–orbit coupling is HSE06's, less the 0.01 eV that the coupling takes from the gap in r²SCAN on this structure."]}, "run_times": {"this_property": ["HSE06 single point with band energies (48 atoms, 9 k-points, bands at 7 k-points): 30 s on 32 vCPUs (Intel Xeon).", "r²SCAN single point, 2 runs (48 atoms): 19 s (16 k-points) and 30 s (60 k-points) on 16 vCPUs (Intel Xeon).", "r²SCAN single point with band energies, 2 runs (48 atoms, 16 k-points): 16 s (bands at 14 k-points) and 55 s (bands at 60 k-points) on 16 vCPUs (Intel Xeon).", "r²SCAN+SOC single point with band energies (48 atoms, 16 k-points, with a search for the band edges over many further k-points): 48 s on 16 vCPUs (Intel Xeon).", "Together these used 61 vCPU-minutes.", "Of these, the runs added for a study of the band edges with spin–orbit coupling (methods run: r²SCAN, r²SCAN+SOC) used 45 vCPU-minutes.", "A calculation may also rest on runs that weren't added for it."]}}